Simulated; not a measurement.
{"formula": "Rb3MgH5", "space_group": "I4/mcm", "property": "lattice thermal conductivity", "of": {"temperature_K": 600}, "method": {"name": "the phonons' Boltzmann equation with three-phonon, four-phonon and isotope scattering, and wave-like tunnelling between branches, on forces from r²SCAN", "program": "The DFT code, phono3py 4.13 and FourPhonon 1.3, with our own scripts for the force constants", "known_error": "In our tests near 300 K, some in PBEsol, crystals that were too anharmonic for this method or had imaginary modes came out at 0.3 to 4 times the measured value."}, "notes": ["The crystal is taken as perfectly ordered, and any mixing of its elements on one kind of site, as in a solid solution, would usually lower the conductivity, and greatly if their masses differ widely.", "An element's sites are numbered in the order in which the structure lists them.", "Wavevectors q are in the reciprocal axes of the conventional cell.", "The remaining notes are on the crystal's structure and ground state.", "The gap in r²SCAN is typically 20 to 30% too narrow, by our tests."], "caution": "Some of these results are doubtful; see the notes after them.", "values": {"conductivity_W_per_m_K": null}, "structure": {"cell": {"a": 7.885, "c": 12.296}, "sites": [["Rb", "4a", 0, 0, 0.25], ["Rb", "8h", 0.1794, 0.6794, 0], ["Mg", "4b", 0, 0.5, 0.25], ["H", "4c", 0, 0, 0], ["H", "16l", 0.1308, 0.6308, 0.3418]], "relaxed_in": "r²SCAN", "starting_structure": "a calculated one from the Materials Project"}, "ground_state": {"method": "r²SCAN", "program": "dft", "energy_above_hull_meV_per_atom": 15, "magnetic_order": "none"}, "notes_on_the_results": {"notes": ["The conductivity isn't settled, since in displacements as large as thermal motion's at 600 K the cubic forces are 35.8% of the harmonic ones, and we trust force constants of the lattice at rest only up to 30%. The fitted force constants give no imaginary phonon.", "Its phonons' widths are on average 35.3% of their frequencies, counting none as over 100%, where we trust this perturbation theory only up to 8%. Without four-phonon scattering, whose calculated rates are unsure once they are so high, the mean width would be 16.9%. The solution itself came to 0.64 W/(m K), as a mean over directions. That and the figures below may be far off, and count as no values. In our tests, crystals that were too anharmonic mostly came out at 0.4 to 0.9 times their measured conductivities, but CuI at 4 times. The force constants were fitted to the forces in 66 randomly displaced supercells, with Born charges found by perturbation theory with r²SCAN.", "By direction, the solution came to 0.62 W/(m K) in the plane of a and b, and 0.67 along c.", "The heat capacity is 1.69 MJ/(m³ K). In displacements as large as classical thermal motion's, the cubic forces are 36% of the harmonic ones. The strongest bonds set that figure, which says little of a loosely held atom. Over all the modes, most of which carry little heat, the phonons' widths are on average 35.3% of their frequencies, and would be 16.9% without four-phonon scattering. Four-phonon collisions make 39% of the scattering of those that carry the heat.", "Half of the heat is carried by phonons below 33 cm⁻¹, and nine tenths below 175, in a spectrum that reaches 1373 and whose widest gap runs from 759 to 1239. Half is carried by free paths of over 3.1 nm, in modes that hold 0.82% of the heat capacity. Half is carried by phonons that are faster than 1.8 km/s, and half by those that live longer than 1.8 ps. These medians follow whichever modes still carry the heat, so more scattering can raise them.", "By frequency, in steps of 50 cm⁻¹ from zero, the shares of the heat are 70, 18, 1, 1, 1, 2, 1, 0, 0 and 2%, with 5% above 500. By branch, counted from the lowest at each wavevector, the first 6 carry 26, 22, 21, 1, 1 and 1%, and the other 48 together 28%.", "These are the 8 modes with the largest shares of the heat on this mesh of 490 wavevectors, each with its number of equivalent wavevectors, its frequency, speed and lifetime, and their joint share: branch 3 at q = (0, 0, 1/5), ×2, 18 cm⁻¹, 3.3 km/s, 9.4 ps, 3.8%; branch 1 at q = (1/7, 0, 0), ×4, 12 cm⁻¹, 1.9 km/s, 11 ps, 3.6%; branch 3 at q = (1/7, 0, 1/5), ×8, 27 cm⁻¹, 3.2 km/s, 2.4 ps, 3.4%; branch 2 at q = (1/7, 0, 1/5), ×8, 17 cm⁻¹, 2.0 km/s, 5.5 ps, 3.2%; branch 2 at q = (1/7, 0, 0), ×4, 13 cm⁻¹, 2.1 km/s, 7.5 ps, 3.0%; branch 3 at q = (1/7, 0, 0), ×4, 19 cm⁻¹, 3.0 km/s, 3.7 ps, 3.0%; branch 1 at q = (1/7, 0, 1/5), ×8, 15 cm⁻¹, 1.8 km/s, 6.0 ps, 2.7%; branch 3 at q = (1/7, 1/7, 0), ×4, 27 cm⁻¹, 3.0 km/s, 3.7 ps, 2.5%. The modes nearest Γ also stand for the longer waves that the mesh misses, so their shares, and those of the lowest frequencies, depend on the mesh. The four-phonon rates are sampled at random, so the lifetime and share of a mode that is scattered mostly that way can be far off.", "It would be 29% higher without four-phonon scattering, the same with one isotope of each element, and the same by relaxation times. Tunnelling between modes gives 70% of it, or 0.44 W/(m K), which is left out of the shares of the heat above. Our own correction for the longest sound waves, which phono3py's mesh samples poorly, gives 4% of the conductivity. In grains of 100 nm, whose walls scatter every phonon, it is 0.62 W/(m K), or 97% as much. That includes 0.44 W/(m K) of tunnelling, which was calculated again with the walls' scattering added to the modes' widths. Of the heat in those grains, tunnelling aside, half is carried below 34 cm⁻¹ and nine tenths below 236, and the lowest three branches carry 67%. With tunnelling, the conductivity within such a grain is 0.61 W/(m K) along a, 0.61 along b and 0.65 along c. Tunnelling isn't calculated again for the mean values without four-phonon scattering and with one isotope of each element, but is held at 0.44 W/(m K).", "By the fitted force constants, the lowest optical mode at Γ is 44 cm⁻¹, with 99% of its kinetic energy on Rb (53% on Rb1 and 45% on Rb2); and the lowest mode of the waves that double the cell, at q = (1/2, 0, 1/2), is 39 cm⁻¹, with 95% of its kinetic energy on Rb (50% on Rb2 and 45% on Rb1). Under 40 cm⁻¹ the fit can be off by tens of cm⁻¹, and can hide a weak instability. A mode can be low because its atoms are heavy, so these shares needn't show which atom is held most loosely.", "At 600 K its phonons are strongly damped. Heat then also shifts their frequencies, which is left out, and can change the value by a third or more. The widths and the four-phonon share may be too high, and the conductivity too low, since the crystal has stiff bonds, with phonons up to 1373 cm⁻¹, and where such bonds swing, as in a molecular ion, this method can overstate four-phonon scattering. Hydrogen's zero-point motion is large, and its effect on the force constants is left out. In our test, r²SCAN gave LiH 1.5 times its measured conductivity, and NaH 3 times a pressed pellet's.", "A separate calculation of its harmonic spectrum, by frozen waves, found no imaginary mode at its own wavevectors."]}, "run_times": {"this_property": ["Drawing of randomly displaced supercells: 2 s on 4 vCPUs (AMD EPYC).", "r²SCAN single point, 58 runs: from 8 s (54 atoms, 2×2×2 k-mesh) to 25 s (90 atoms, 12 k-points) on 16 vCPUs, summing to 12 min.", "r²SCAN single point, 12 runs (54 atoms, 4 k-points): 10 to 16 s each on 4 vCPUs (AMD EPYC), summing to 2.8 min.", "r²SCAN DFPT permittivity and Born charges with their ground state (18 atoms, 3×3×3 k-mesh, further k-points of its own for the field's response): 10 s on 16 vCPUs (AMD EPYC).", "phono3py and FourPhonon, phonon Boltzmann transport with three-phonon scattering and randomly sampled four-phonon processes, after a fit of force constants to given forces (18 atoms, 490 three-phonon q-points): 3.2 min on 16 vCPUs (AMD EPYC).", "Together these used 4.4 vCPU-hours."]}}